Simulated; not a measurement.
{"formula": "Ta3Ni7", "space_group": "P-1", "property": "electric field gradients and quadrupole couplings", "method": {"name": "r²SCAN", "program": "our DFT code", "known_error": "In our tests on 74 crystals, 83 quadrupole couplings of various elements lay typically 10% from the measured ones, and within 25% four times in five, though small ones can be far off."}, "notes": ["The gradients are for atoms at rest. Vzz is the tensor's principal value of largest size. A coupling is the size of eQVzz/h, for the isotope's tabulated quadrupole moment Q (Stone, IAEA, INDC(NDS)-0833, 2021). A site's number counts its element's sites in the structure's order.", "Spin–orbit coupling is left out, which can move the gradients at and beside Ta. In our tests it moved some heavy elements' by next to nothing, and Bi's in Bi₂Se₃ by over half."], "caution": "Some of these results are doubtful; see the notes after them.", "structure": {"cell": {"a": 6.278, "b": 6.41, "c": 7.443, "alpha": 103.16, "beta": 104.4, "gamma": 112.9}, "sites": [["Ta", "2i", 0.0066, 0.2247, 0.3576], ["Ta", "2i", 0.3435, 0.4712, 0.1271], ["Ta", "2i", 0.3948, 0.0503, 0.2728], ["Ni", "1a", 0, 0, 0], ["Ni", "1h", 0.5, 0.5, 0.5], ["Ni", "2i", 0.058, 0.2041, 0.767], ["Ni", "2i", 0.1162, 0.6735, 0.9591], ["Ni", "2i", 0.2282, 0.6815, 0.3998], ["Ni", "2i", 0.2602, 0.5584, 0.7041], ["Ni", "2i", 0.3176, 0.1296, 0.5906], ["Ni", "2i", 0.3983, 0.1192, 0.9401]], "relaxed_in": "r²SCAN", "starting_structure": "a calculated one from the Open Quantum Materials Database"}, "values": {"sites": {"Ta1": {"Vzz_1e21_V_per_m2": -11.3, "asymmetry": 0.51, "isotope": "181Ta", "quadrupole_coupling_size_MHz": 866, "highest_NQR_line_MHz": 180}, "Ta2": {"Vzz_1e21_V_per_m2": -9.77, "asymmetry": 0.66, "isotope": "181Ta", "quadrupole_coupling_size_MHz": 749, "highest_NQR_line_MHz": 153}, "Ta3": {"Vzz_1e21_V_per_m2": 8.28, "asymmetry": 0.86, "isotope": "181Ta", "quadrupole_coupling_size_MHz": 635, "highest_NQR_line_MHz": 125}, "Ni1": {"Vzz_1e21_V_per_m2": 4.21, "asymmetry": 0.59, "Vzz_axis": "at 76° to its shortest bond (to Ni)", "isotope": "61Ni", "quadrupole_coupling_size_MHz": 16.5, "highest_NQR_line_MHz": 8.72}, "Ni2": {"Vzz_1e21_V_per_m2": 1.78, "asymmetry": 0.87, "Vzz_axis": "at 79° to its shortest bond (to Ni)", "isotope": "61Ni", "quadrupole_coupling_size_MHz": 6.96, "highest_NQR_line_MHz": 3.9}, "Ni3": {"Vzz_1e21_V_per_m2": -3.33, "asymmetry": 0.8, "Vzz_axis": "towards a neighbouring Ni", "isotope": "61Ni", "quadrupole_coupling_size_MHz": 13.0, "highest_NQR_line_MHz": 7.18}, "Ni4": {"Vzz_1e21_V_per_m2": 3.34, "asymmetry": 0.62, "Vzz_axis": "at 67° to its shortest bond (to Ni)", "isotope": "61Ni", "quadrupole_coupling_size_MHz": 13.1, "highest_NQR_line_MHz": 6.94}, "Ni5": {"Vzz_1e21_V_per_m2": -1.72, "asymmetry": 0.31, "Vzz_axis": "at 13° to its shortest bond (to Ni)", "isotope": "61Ni", "quadrupole_coupling_size_MHz": 6.75, "highest_NQR_line_MHz": 3.43}, "Ni6": {"Vzz_1e21_V_per_m2": 3.46, "asymmetry": 0.81, "Vzz_axis": "at 75° to its shortest bond (to Ni)", "isotope": "61Ni", "quadrupole_coupling_size_MHz": 13.6, "highest_NQR_line_MHz": 7.49}, "Ni7": {"Vzz_1e21_V_per_m2": 3.02, "asymmetry": 0.18, "Vzz_axis": "towards a neighbouring Ta", "isotope": "61Ni", "quadrupole_coupling_size_MHz": 11.8, "highest_NQR_line_MHz": 5.95}, "Ni8": {"Vzz_1e21_V_per_m2": 2.98, "asymmetry": 0.32, "Vzz_axis": "towards a neighbouring Ta", "isotope": "61Ni", "quadrupole_coupling_size_MHz": 11.7, "highest_NQR_line_MHz": 5.93}}}, "ground_state": {"method": "r²SCAN", "program": "our DFT code", "energy_above_hull_meV_per_atom": 21, "magnetic_order": "none"}, "notes_on_the_results": {"notes": ["By Löwdin's projections, Ni1's d orbitals hold 8.80 electrons, and dxy + dx²−y² − (dxz + dyz)/2 − dz² is +0.05, with z along the axis of Vzz; Ni4's d orbitals hold 8.81 electrons, and dxy + dx²−y² − (dxz + dyz)/2 − dz² is +0.04, with z along the axis of Vzz; Ni6's d orbitals hold 8.81 electrons, and dxy + dx²−y² − (dxz + dyz)/2 − dz² is +0.04, with z along the axis of Vzz. These counts move charge from anions to cations, so they compare only between sites with like neighbours, and to about 0.03 electron. A positive imbalance makes Vzz more positive, but uneven p orbitals, which aren't counted, often outweigh it.", "The gradient at Ni1, Ni2, Ni3, Ni4, Ni5, Ni6, Ni7 and Ni8 is less sure than the known error says. In our repeats of gradients over 0.3 × 10²¹ V/m² that passed our other checks, our DFT code's and VASP's sizes differed by over a quarter at 17 of 48 sites of Ni and 12 of 44 of Ir, against 4% of all others.", "At Ta1, Ta2 and Ta3, a coarser mesh of k-points may change the gradient by up to a quarter, or by 0.04 × 10²¹ V/m² where it is small.", "Where the asymmetry is near 1, Vzz's sign and axis say little."]}, "run_times": {"this_property": ["Our DFT code, r²SCAN single point with electric field gradients, 2 runs (20 atoms): 1.8 min (800 k-points) and 2.3 min (384 k-points) on 16 vCPUs.", "Our DFT code, r²SCAN single point (20 atoms, 384 k-points): 3.2 min on 16 vCPUs (Intel Xeon).", "Together these used 1.9 vCPU-hours."]}}